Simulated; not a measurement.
{"formula": "Sr3CoInO6", "space_group": "R-3c", "property": "phonon spectrum", "method": {"name": "harmonic phonons by finite displacements in r²SCAN+U", "program": "The DFT code for the forces and phonopy 4.13 for the interpolation, with our own scripts for the force constants and sums", "known_error": "In our tests of r²SCAN on insulators without moments, the highest optical frequency at Γ, without any longitudinal shift, was typically 1.3% from the measured one (91 crystals) and the entropy at 298 K 1.2% (62), with nine in ten within about 6 and 4%, but one soft polar mode was 30% too low."}, "notes": ["The force constants are from frozen waves at 4 distinct wavevectors, on a superlattice that is at least 13 Å across.", "The LO–TO splitting is from Born charges and ε∞ found by perturbation theory with r²SCAN+U.", "The optical frequencies at Γ are without the shift of the longitudinal modes.", "The sums over the modes are given whether or not the crystal survives to each temperature, and leave out anharmonicity and thermal expansion.", "An instability between the calculated wavevectors could be missed, as could a weak one to a uniform strain.", "The Debye temperature is that of a Debye spectrum with the same mean frequency, and can lie far from the usual one, which rests on the sound waves.", "The dispersion's lines are in the reciprocal axes of the conventional cell, and run from Γ up to the wave that doubles the primitive cell. A point with * is interpolated, which is least sure for the lowest branches, and can make a real mode imaginary. At ζ = 0 the longitudinal modes have their shift for that direction.", "Wavevectors q are in the reciprocal axes of the conventional cell.", "The remaining notes are on the crystal's structure and ground state.", "In a compound of low-spin Fe, Co or Ni without moments, the gap in r²SCAN+U can be too wide as well as too narrow."], "values": {"has_imaginary_modes": false, "highest_frequency_cm-1": 596, "optical_frequencies_at_gamma_cm-1": [109, 109, 122, 122, 127, 127, 127, 127, 132, 139, 164, 166, 166, 167, 167, 176, 176, 178, 201, 201, 206, 206, 211, 211, 220, 234, 240, 280, 281, 293, 293, 298, 310, 317, 317, 370, 370, 389, 389, 401, 401, 406, 406, 435, 435, 446, 446, 451, 464, 473, 473, 474, 474, 483, 492, 502, 502, 505, 520, 520, 556, 560, 585], "highest_longitudinal_frequency_at_gamma_cm-1": 596, "frequencies_at_zone_boundary_cm-1": {"q = (1/2, 0, 1/2)": [76, 76, 87, 87, 122, 122, 129, 129, 133, 133, 137, 137, 144, 144, 151, 151, 158, 158, 176, 176, 184, 184, 198, 198, 209, 209, 224, 224, 232, 232, 292, 292, 302, 302, 308, 308, 315, 315, 378, 378, 386, 386, 405, 405, 407, 407, 427, 427, 443, 443, 458, 458, 467, 467, 485, 485, 496, 496, 505, 505, 527, 527, 568, 568, 578, 578], "q = (0, 1/2, 1)": [91, 99, 101, 106, 110, 111, 114, 115, 124, 126, 138, 140, 142, 148, 154, 163, 165, 166, 166, 179, 190, 197, 200, 203, 208, 210, 214, 214, 229, 246, 259, 285, 286, 298, 300, 316, 319, 335, 365, 376, 382, 389, 404, 409, 409, 415, 424, 431, 434, 434, 452, 462, 467, 472, 474, 479, 501, 511, 518, 520, 528, 531, 557, 557, 581, 587], "q = (0, 0, 3/2)": [114, 114, 114, 114, 117, 117, 124, 124, 124, 124, 140, 140, 140, 140, 145, 145, 175, 175, 178, 178, 178, 178, 199, 199, 211, 211, 214, 214, 214, 214, 292, 292, 292, 292, 303, 303, 317, 317, 387, 387, 387, 387, 412, 412, 412, 412, 426, 426, 426, 426, 456, 456, 461, 461, 461, 461, 518, 518, 541, 541, 546, 546, 546, 546, 573, 573]}, "dispersion_cm-1": {"(ζ, 0, 0)": {"ζ = 0": [0, 0, 0, 109, 109, 122, 122, 127, 127, 127, 127, 132, 139, 164, 166, 166, 167, 167, 176, 178, 178, 201, 204, 206, 206, 211, 220, 234, 240, 280, 281, 284, 293, 293, 298, 310, 317, 317, 370, 370, 389, 390, 401, 401, 406, 410, 435, 435, 446, 447, 451, 464, 473, 473, 474, 483, 492, 502, 502, 505, 506, 520, 556, 560, 585, 596], "ζ = 3/4*": [88, 94, 95, 99, 114, 119, 121, 122, 126, 130, 132, 138, 139, 154, 158, 158, 159, 169, 171, 181, 185, 191, 203, 204, 204, 209, 211, 219, 225, 246, 264, 275, 287, 301, 301, 315, 325, 332, 368, 371, 386, 388, 401, 405, 413, 413, 428, 431, 433, 439, 453, 462, 463, 469, 472, 475, 509, 509, 512, 524, 527, 538, 556, 564, 574, 586], "ζ = 3/2": [91, 99, 101, 106, 110, 111, 114, 115, 124, 126, 138, 140, 142, 148, 154, 163, 165, 166, 166, 179, 190, 197, 200, 203, 208, 210, 214, 214, 229, 246, 259, 285, 286, 298, 300, 316, 319, 335, 365, 376, 382, 389, 404, 409, 409, 415, 424, 431, 434, 434, 452, 462, 467, 472, 474, 479, 501, 511, 518, 520, 528, 531, 557, 557, 581, 587]}, "(ζ, ζ, 0)": {"ζ = 0": [0, 0, 0, 109, 109, 122, 122, 127, 127, 127, 127, 132, 139, 164, 166, 166, 167, 167, 176, 178, 178, 201, 204, 206, 206, 211, 220, 234, 240, 280, 281, 284, 293, 293, 298, 310, 317, 317, 370, 370, 389, 390, 401, 401, 406, 410, 435, 435, 446, 447, 451, 464, 473, 473, 474, 483, 492, 502, 502, 505, 506, 520, 556, 560, 585, 596], "ζ = 1/3*": [69, 77, 102, 111, 112, 113, 121, 121, 126, 133, 134, 136, 138, 145, 148, 157, 169, 169, 174, 182, 186, 196, 196, 200, 209, 212, 216, 220, 231, 261, 267, 282, 286, 299, 301, 306, 321, 335, 367, 376, 382, 391, 396, 408, 409, 416, 427, 430, 437, 438, 451, 464, 469, 471, 477, 480, 498, 507, 511, 512, 528, 531, 556, 557, 584, 587], "ζ = 1/2": [91, 99, 101, 106, 110, 111, 114, 115, 124, 126, 138, 140, 142, 148, 154, 163, 165, 166, 166, 179, 190, 197, 200, 203, 208, 210, 214, 214, 229, 246, 259, 285, 286, 298, 300, 316, 319, 335, 365, 376, 382, 389, 404, 409, 409, 415, 424, 431, 434, 434, 452, 462, 467, 472, 474, 479, 501, 511, 518, 520, 528, 531, 557, 557, 581, 587]}, "(0, 0, ζ)": {"ζ = 0": [0, 0, 0, 109, 109, 122, 122, 127, 127, 127, 127, 132, 147, 164, 166, 166, 167, 167, 176, 176, 178, 201, 201, 206, 206, 211, 211, 220, 234, 240, 280, 282, 293, 293, 310, 317, 317, 355, 370, 370, 389, 389, 401, 401, 406, 406, 435, 435, 446, 446, 464, 473, 473, 474, 474, 483, 484, 502, 502, 505, 520, 520, 556, 560, 585, 589], "ζ = 3/4*": [71, 71, 107, 107, 112, 115, 115, 120, 128, 128, 135, 141, 149, 149, 153, 155, 165, 165, 180, 180, 187, 187, 191, 204, 207, 207, 213, 223, 223, 227, 274, 274, 295, 302, 310, 323, 324, 324, 373, 373, 383, 383, 401, 401, 410, 410, 428, 428, 443, 443, 459, 461, 461, 475, 475, 479, 500, 504, 504, 522, 523, 552, 552, 563, 577, 584], "ζ = 3/2": [114, 114, 114, 114, 117, 117, 124, 124, 124, 124, 140, 140, 140, 140, 145, 145, 175, 175, 178, 178, 178, 178, 199, 199, 211, 211, 214, 214, 214, 214, 292, 292, 292, 292, 303, 303, 317, 317, 387, 387, 387, 387, 412, 412, 412, 412, 426, 426, 426, 426, 456, 456, 461, 461, 461, 461, 518, 518, 541, 541, 546, 546, 546, 546, 573, 573]}}, "density_of_states": {"bin_width_cm-1": 40, "percent_of_modes": [0, 2, 7, 15, 11, 9, 2, 9, 2, 7, 10, 9, 7, 5, 5]}, "mean_frequency_cm-1": 306, "mean_frequency_by_element_cm-1": {"Sr": 152, "Co": 329, "In": 177, "O": 402}, "debye_temperature_of_the_mean_frequency_K": 588, "widest_gap_cm-1": 10, "branch_groups": [{"branches": 38, "range_cm-1": [0, 355], "kinetic_energy_percent": {"Sr": 47, "O": 29, "In": 15}}, {"branches": 8, "range_cm-1": [365, 417], "kinetic_energy_percent": {"O": 93}}, {"branches": 20, "range_cm-1": [424, 596], "kinetic_energy_percent": {"O": 88, "Co": 10}}], "zero_point_energy_meV_per_atom": 57.0, "vibrational_free_energy_meV_per_atom": {"50 K": 57, "100 K": 55, "200 K": 45, "298 K": 27, "600 K": -67, "1000 K": -248}, "vibrational_entropy_J_per_K_mol_atoms": {"50 K": 1.2, "100 K": 5.2, "200 K": 14.0, "298 K": 21.5, "600 K": 37.1, "1000 K": 49.4}, "isochoric_heat_capacity_J_per_K_mol_atoms": {"50 K": 3.1, "100 K": 8.9, "200 K": 16.7, "298 K": 20.4, "600 K": 23.6, "1000 K": 24.4}, "isochoric_specific_heat_at_298_K_J_per_g_K": 0.42, "mean_on_site_force_constant_N_per_m": {"Sr": 131, "Co": 445, "In": 268, "O": 165}, "rms_displacement_along_one_axis_at_298_K_Å": {"Sr": 0.071, "Co": 0.055, "In": 0.063, "O": 0.076}, "rms_displacement_along_one_axis_at_0_K_Å": {"Sr": 0.037, "Co": 0.034, "In": 0.032, "O": 0.055}, "rms_displacement_by_axis_at_298_K_Å": {"Sr": {"c": 0.072, "perpendicular to c": 0.071}, "Co": {"c": 0.052, "perpendicular to c": 0.057}, "In": {"c": 0.054, "perpendicular to c": 0.067}, "O": {"c": 0.072, "perpendicular to c": 0.078}}}, "structure": {"cell": {"a": 9.592, "c": 11.058}, "sites": [["Sr", "18e", 0.3684, 0, 0.25], ["Co", "6b", 0, 0, 0], ["In", "6a", 0, 0, 0.25], ["O", "36f", 0.0208, 0.171, 0.3911]], "relaxed_in": "r²SCAN+U (U = 2.3 eV on Co)", "starting_structure": "a guess, made by putting other elements into another crystal's structure, and relaxing or resizing it with learned potentials"}, "ground_state": {"method": "r²SCAN+U", "program": "dft", "energy_above_hull_meV_per_atom": 0, "magnetic_order": "none"}, "notes_on_the_results": {"notes": ["The zone's boundary is listed only where a wave doubles the cell. The softest mode there has 50% of its kinetic energy on Sr, 29% on In and 14% on O, and moves the atoms mostly perpendicular to c. In moves furthest."]}, "run_times": {"this_property": ["r²SCAN+U single point (22 atoms, 4×4×4 k-mesh): 20 s on 4 vCPUs (AMD EPYC).", "r²SCAN+U single point, 56 runs: from 11 s (22 atoms, 4×4×4 k-mesh) to 42 s (44 atoms, 32 k-points) on 16 vCPUs (AMD EPYC), summing to 28 min.", "r²SCAN+U DFPT permittivity and Born charges with their ground state (22 atoms, 32 k-points, further k-points of its own for the field's response): 23 s on 16 vCPUs (AMD EPYC).", "phonopy, phonon spectrum and thermal properties from given force constants (22 atoms): 4 s on 4 vCPUs (AMD EPYC).", "phonopy, phonon density of states from given force constants (22 atoms): 3 s on 4 vCPUs (AMD EPYC).", "phonopy, phonon dispersion from given force constants (22 atoms): 2 s on 4 vCPUs (AMD EPYC).", "Together these used 7.5 vCPU-hours."]}}